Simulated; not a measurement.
{"formula": "Cs2Mn3Br8", "space_group": "C2/m", "property": "effective masses", "method": {"name": "r²SCAN+U+rVV10 without spin–orbit coupling or phonons, as the bare bands' conductivity masses, averaged over each edge's carriers at 300 K", "program": "The DFT code and BoltzTraP2 26.3.1"}, "notes": ["A carrier's mass is the harmonic mean over directions.", "The distance to the next band is the least at one k-point, among the states within 0.1 eV of the edge.", "The moments are held in their order, which a real crystal may have lost at 300 K. Another order, even of nearly the same energy, can halve or double a heavy mass.", "Values are capped at 50 mₑ. A heavier mass is only rough, and the interpolation's noise can make it far too light.", "These masses can depend strongly on the U, and with the same U two codes differed by a quarter in one of our tests. Real carriers in such a crystal may hop as small polarons, which are left out.", "The remaining notes are on the crystal's structure and ground state.", "In our tests on five chlorides and bromides, the gap in r²SCAN with a U was up to 1.5 eV too narrow.", "r²SCAN+U+rVV10 can choose the wrong magnetic order, or give one to a crystal that really has none."], "caution": "Some of these results are doubtful; see the notes after them.", "values": {"electron_mass_mₑ": 0.46, "electron_masses_by_direction_mₑ": {"along b": 0.39, "along a": 0.49, "normal to the ab plane": 0.52}, "electron_density_of_states_mass_mₑ": 0.44, "effective_density_of_conduction_states_at_300_K_per_cm3": 7.3e+18, "distance_to_the_next_conduction_band_of_its_spin_eV": 0.31, "hole_mass_mₑ": 18, "hole_masses_by_direction_mₑ": {"along c": 10, "along b": 16, "normal to the bc plane": "over 50"}, "hole_density_of_states_mass_mₑ": 8.7, "effective_density_of_valence_states_at_300_K_per_cm3": 6.5e+20, "distance_to_the_next_valence_band_of_its_spin_eV": 0.03}, "structure": {"cell": {"a": 17.177, "b": 7.958, "c": 6.926, "beta": 106.38}, "sites": [["Cs", "4i", 0.2586, 0, 0.8289], ["Mn", "2a", 0, 0, 0], ["Mn", "4h", 0, 0.2599, 0.5], ["Br", "4i", 0.0916, 0, 0.3932], ["Br", "4i", 0.4001, 0, 0.5529], ["Br", "8j", 0.0874, 0.2373, 0.8858]], "relaxed_in": "r²SCAN+U+rVV10 (U = 1.7 eV on Mn)", "starting_structure": "a guess, made by putting other elements into a known structure and scaling its cell"}, "ground_state": {"method": "r²SCAN+U+rVV10", "program": "dft", "energy_above_hull_meV_per_atom": 72, "magnetic_order": "antiferromagnetic"}, "notes_on_the_results": {"notes": ["Holes: 10.0 mₑ along c, 16.1 along b and 370 normal to the bc plane, with a harmonic mean of 18.2. Their density-of-states mass, with all bands and valleys, is 8.75 mₑ. At the edge's own wavevector, the next band of its spin lies 0.32 eV lower. Among the states within 0.1 eV of the edge, that vertical distance falls to about 0.03 eV.", "The magnetic cell is twice as large as the crystal's primitive cell. That folds the bands, so the next band can be the same one, brought from another wavevector."], "on_the_method": {"known_error": "We have no test on magnets or on bands as narrow as its holes', whose masses depend strongly on the functional and the U, and whose real carriers often hop as small polarons."}}, "run_times": {"this_property": ["r²SCAN+U+rVV10 single point with band energies, 7 runs (26 atoms, 60 k-points, spin-polarised): from 2.2 min (bands at 149 k-points) to 3.4 min (bands at 160 k-points) on 16 vCPUs (Intel Xeon), summing to 20 min.", "BoltzTraP2, band interpolation and Boltzmann transport (26 atoms, 18 bands, 339 irreducible k-points): 6 s on 4 vCPUs (AMD EPYC).", "Together these used 5.4 vCPU-hours."]}}